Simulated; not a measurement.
{"formula": "Cs3Lu2Cl9", "space_group": "R-3c", "property": "spin–orbit splittings at the band edges", "method": {"name": "r²SCAN with spin–orbit coupling", "program": "dft", "known_error": "In our tests on 11 semiconductors with no atom heavier than tellurium, r²SCAN's split-off energies were typically 5% under the measured ones (in Carrier and Wei, arXiv:cond-mat/0403409), while its gaps are usually too narrow, and its spin splittings have had only one test against measurement (Sakano et al., arXiv:1205.3005)."}, "notes": ["The bands, and so the gap, were made self-consistent with spin–orbit coupling, with no atom moved.", "The crystal has an inversion, which with time reversal keeps every level twofold, so no band's spins are split.", "The remaining notes are on the crystal's structure and ground state.", "The gap of a halide in r²SCAN+rVV10 is typically 25 to 35% too narrow, by our tests."], "values": {"r²SCAN_gap_without_the_coupling_eV": 5.61, "r²SCAN_gap_with_the_coupling_eV": 5.59, "valence_top_at": "Γ", "conduction_bottom_at": "Γ", "valence_spin_splitting_meV": 0, "valence_spin_splitting_coefficient_α_eV_Å": 0, "conduction_spin_splitting_meV": 0, "conduction_spin_splitting_coefficient_α_eV_Å": 0}, "structure": {"cell": {"a": 12.796, "c": 18.019}, "sites": [["Cs", "18e", 0.3387, 0, 0.25], ["Lu", "12c", 0, 0, 0.1491], ["Cl", "18e", 0.8456, 0, 0.25], ["Cl", "36f", 0.0052, 0.1758, 0.4142]], "relaxed_in": "r²SCAN+rVV10", "starting_structure": "a calculated one from the Open Quantum Materials Database"}, "ground_state": {"method": "r²SCAN+rVV10", "program": "dft", "energy_above_hull_meV_per_atom": 0, "magnetic_order": "none"}, "notes_on_the_results": {"notes": ["Without the coupling, neither edge is a threefold level that lies clear of the other bands, so no split-off energy is given."]}, "run_times": {"this_property": ["r²SCAN single point (28 atoms, 3×3×3 k-mesh): 21 s on 4 vCPUs (AMD EPYC).", "r²SCAN single point (28 atoms, 50 k-points): 12 s on 16 vCPUs (AMD EPYC).", "r²SCAN single point with band energies (28 atoms, 3×3×3 k-mesh, bands at 24 k-points): 24 s on 16 vCPUs (AMD EPYC).", "r²SCAN single point with band energies (28 atoms, 3×3×3 k-mesh, bands at 3 k-points): 22 s on 4 vCPUs (AMD EPYC).", "r²SCAN+SOC single point with band energies (28 atoms, 3×3×3 k-mesh, with a search for the band edges over many further k-points): 33 s on 16 vCPUs (AMD EPYC).", "Together these used 21 vCPU-minutes."]}}